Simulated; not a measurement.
{"subject": "A step of wet etching: the Si–Cl bond of SiCl₂(OH)–Cl, attacked in water by water, helped by HF, with 3 further water molecules", "context": "The molecule can be a dissolved product of etching. The etchant is met in dilute HF. Clusters and etchants are crossed systematically, so this needn't be a workable etch, and one step's rate isn't a film's etch rate.", "cluster_smiles": "O[Si:1](Cl)(Cl)[Cl:2]", "etchant_smiles": "[OH2:3].F", "numbered_atoms": "1 is the centre, 2 leaves it, and 3 or an atom like it attacks. Protons on N, O, S and halogens are free to move, so the names are of the starting forms.", "total_charge": 0, "method": {"search": "A learned potential (OrbMol-v2), with a correction for the solvent that we fitted to DFT, searched at random for the complexes, intermediates and saddles, with protons passing directly or by way of the other molecules. It kept only paths on which the named etchant breaks the named bond, though a water may bind the centre too, and which leave the cluster's other bonds whole. So an attack by another of the molecules, on another bond or on a capping group may be faster. Most of that search ran on a quicker network that we taught to copy the potential, which then refined the lowest. All structures are closed shells, so no path by way of radicals, or of the solid's own electrons and holes, was searched.", "structures_and_vibrations": "B3LYP-D4 in PySCF, in a C-PCM continuum of water with SMD's radii (but at least 2 Å for metals), then converged the lowest candidates, followed each saddle downhill to both its ends by relaxations in short steps, and gave the vibrations, by differences of its forces. Its basis is def2-SVP on H to F, and def2-TZVP on heavier atoms without the main groups' f functions, with diffuse functions on N, chalcogens and halogens. Every structure, vibration and energy here is from DFT or beyond. ", "energies": "Final energies are single points by PySCF, in the def2-TZVPD basis with density fitting, in SMD's continuum of water at 25 °C, with SMD18's radii for Br and I and at least 2 Å for each metal. Elements past Kr have def2's scalar-relativistic core potentials, and there is no other relativity, no spin–orbit coupling and no counterpoise correction. The second continuum is C-PCM, with 1.2 times the van der Waals radii (1.32 Å for H, and at least 2.4 Å for metals) and no surface tensions. The values in a vacuum are on the same structures. There most ions with two or more negative charges don't bind their last electrons, which only the basis holds in. CCSD(T) is a composite estimate of its basis limit in a vacuum, with ωB97M-V's solvation energy added: Hartree–Fock in quadruple zeta, MP2's correlation extrapolated from triple and quadruple zeta (both by PySCF), and Psi4's DLPNO-CCSD(T) less its local MP2 in triple zeta, with its normal cut-offs, but for a tight one on pairs and looser ones on triples. The bases are jun-cc-pV(n+d)Z for H, B to F and Al to Cl, cc-pwCVnZ for the d block, and aug-cc-pwCVnZ less its highest diffuse shell for the heavier p block, with core potentials from Cu on. The d block's outer cores and the heavier p block's d shells are correlated, and other cores are frozen. On 14 small reactions of ours, the local approximation was 0.014 eV (0.6% of their mean size) from canonical CCSD(T) on average, and at most 0.04 eV (3%), and bound every complex a little too weakly.", "charges_and_bond_orders": "Charges, Wiberg's bond orders (both in intrinsic atomic orbitals) and frontier levels are ωB97M-V's in SMD. Atoms are numbered by their lines in that point's own structure, and angles are in degrees.", "free_energies": "A free energy adds to each method's energy the zero-point and thermal terms of a rigid rotor and harmonic oscillator, with Grimme's free-rotor entropy for soft modes, at 1 mol/L. Each state is the lowest arrangement that was found for it, with no symmetry number or entropy of conformers, so values are for one bond. Changes of conformer and of hydrogen bonds, the moves of protons away from an intermediate's centre or within the reactants' and products' complexes, and a metal's uptake of water are all taken to be fast.", "barriers_and_rates": "The barrier is the largest rise in free energy along the path, from the separate reactants, their complex, or any intermediate that is reached before that rise's top. B3LYP-D4, with estimated thermal terms, judges which minima off the path are so reached. But where such a minimum seemed deep enough to raise the barrier, and its way in lay within about 30 kJ/mol of that top, ωB97M-V at 25 °C settles it for all methods. Every method's barrier is along the path that is lowest by ωB97M-V, which needn't be its own lowest. Rates are Eyring's, with no tunnelling or recrossing. The continuum is that of pure water at 25 °C at every temperature, which is a rough stand-in for a hot or concentrated bath, and its own entropy is counted in the energy. Bringing molecules together costs a gas's entropy here, so a barrier from the separate reactants probably grows too fast with temperature, by roughly 15 kJ/mol in 100 K, and these rates give no reliable activation energy. One sort of minimum off the path doesn't count towards the barrier: one with another of the molecules on its centre, if breaking the named bond from there was found to be clearly easier than returning to the path."}, "known_errors": "These calculations missed their check against measurements, in every method. On 31 measured rates of molecules in water, ωB97M-V's barriers are 13 kJ/mol (17%) off on average, which is over a hundredfold in rate. It orders 49 of 53 clearly different pairs of molecules' rates rightly, but its differences are about as far off as the measured ones are large. Against 19 etch rates of Si, Ge and their compounds, each taken as one site's barrier, it's 27 kJ/mol (30%) off, and orders only 16 of 21 clear pairs rightly, so it doesn't predict selectivities. Its 22 activation energies are 30 kJ/mol (51%) too low on average. No molecule tested an oxidation, fluoride's attack on Si, or any bond of Si or Ge but Si–O, and nothing tested HfO₂, ZrO₂, a low-k film or any III–V compound but AlN. Water's own path also runs in such a bath, so a barrier above water's doesn't mean that this etchant slows the step. In our own tests, three new searches in place of the one, with an earlier and less thorough way of following them up, moved 102 barriers by 4 kJ/mol (6%) on average, 13 of them by over 10, and by at most 26. Converging and vibrating the structures again in a triple-zeta basis on every atom moved 21 smaller cases' barriers by 1.2 kJ/mol (1.4%) on average, and by at most 4. The forces leave out the grid's response. Adding it, on a finer grid, moved 34 structures' free energies by 0.3 kJ/mol on average (0.4% of a typical barrier), and by at most 3.", "separate_reactants": {"about": "The zero of every level is the cluster alone at 1 mol/L, and the etchant together with its waters at 1 mol/L, each in the continuum.", "cluster": {"centre": "Si2", "centre's_charge": 1.42, "centre's_neighbours": [{"atoms": "Si2–Cl5", "group": "Cl, which leaves", "length_ang": 2.039, "bond_order": 0.89, "charge": -0.32, "hydrogen_bonds_accepted": 0}, {"atoms": "Si2–O1", "group": "OH", "length_ang": 1.613, "bond_order": 0.78, "charge": -0.89, "hydrogen_bonds_accepted": 0, "angle_from_the_leaving_atom": 106}, {"atoms": "Si2–Cl3", "group": "Cl", "length_ang": 2.047, "bond_order": 0.88, "charge": -0.33, "hydrogen_bonds_accepted": 0, "angle_from_the_leaving_atom": 109}, {"atoms": "Si2–Cl4", "group": "Cl", "length_ang": 2.047, "bond_order": 0.88, "charge": -0.33, "hydrogen_bonds_accepted": 0, "angle_from_the_leaving_atom": 109}], "highest_filled_eV": -11.583, "lowest_empty_eV": 0.456}, "etchant_with_its_waters": {"molecules": "HF + 4 H₂O", "highest_filled_eV": -11.544, "imaginary_modes_counted_as_real_per_cm": ["13i"]}}, "mechanism": "associative: the centre takes a new group, and the bond breaks afterwards", "lowest_path_found": [{"point": "the reactants' complex", "molecules": "SiHOCl₃ + HF + 4 H₂O", "free_energy_at_25_C_kJ_per_mol": {"ωB97M-V": 17.1, "PBE0-D3(BJ)": 11.1, "r²SCAN-D4": 9.4, "LC-ωPBE-D3(BJ)": 14.3, "CCSD(T)": 20.8, "ωB97M-V in C-PCM": 18.8}, "energy_without_thermal_terms_by_ωB97M-V_kJ_per_mol": -31.2, "centre": "Si2", "centre's_charge": 1.41, "centre's_neighbours": [{"atoms": "Si2–Cl5", "group": "Cl, which leaves", "length_ang": 2.054, "bond_order": 0.87, "charge": -0.33, "hydrogen_bonds_accepted": 0}, {"atoms": "Si2–O1", "group": "OH", "length_ang": 1.599, "bond_order": 0.82, "charge": -0.91, "hydrogen_bonds_accepted": 1, "angle_from_the_leaving_atom": 112}, {"atoms": "Si2–Cl3", "group": "Cl", "length_ang": 2.048, "bond_order": 0.88, "charge": -0.33, "hydrogen_bonds_accepted": 0, "angle_from_the_leaving_atom": 108}, {"atoms": "Si2–Cl4", "group": "Cl", "length_ang": 2.053, "bond_order": 0.87, "charge": -0.33, "hydrogen_bonds_accepted": 0, "angle_from_the_leaving_atom": 108}]}, {"point": "saddle 1", "what": "Between the two ends of its descents, Si2–O6 forms and H18 moves from F7 to O8.", "unstable_mode_per_cm": "141i", "that_mode_mostly_changes": ["Si2–O6"], "free_energy_at_25_C_kJ_per_mol": {"ωB97M-V": 47.6, "PBE0-D3(BJ)": 50.9, "r²SCAN-D4": 43.7, "LC-ωPBE-D3(BJ)": 51.9, "CCSD(T)": 57.4, "ωB97M-V in C-PCM": 54.6}, "energy_without_thermal_terms_by_ωB97M-V_kJ_per_mol": -17.2, "centre": "Si2", "centre's_charge": 1.39, "centre's_neighbours": [{"atoms": "Si2–Cl5", "group": "Cl, which leaves", "length_ang": 2.078, "bond_order": 0.84, "charge": -0.35, "hydrogen_bonds_accepted": 0}, {"atoms": "Si2–O1", "group": "OH", "length_ang": 1.62, "bond_order": 0.79, "charge": -0.89, "hydrogen_bonds_accepted": 1, "angle_from_the_leaving_atom": 120}, {"atoms": "Si2–Cl3", "group": "Cl", "length_ang": 2.076, "bond_order": 0.84, "charge": -0.34, "hydrogen_bonds_accepted": 0, "angle_from_the_leaving_atom": 116}, {"atoms": "Si2–Cl4", "group": "Cl", "length_ang": 2.136, "bond_order": 0.75, "charge": -0.42, "hydrogen_bonds_accepted": 0, "angle_from_the_leaving_atom": 97}, {"atoms": "Si2–O6", "group": "OH₂", "length_ang": 2.261, "bond_order": 0.23, "charge": -0.73, "hydrogen_bonds_accepted": 0, "angle_from_the_leaving_atom": 81}], "other_changing_bonds": [{"atoms": "F7–H18", "length_ang": 1.111, "bond_order": 0.44}, {"atoms": "O8–H18", "length_ang": 1.243, "bond_order": 0.39}]}, {"point": "intermediate 1", "what": "an adduct", "molecules": "SiH₃O₂Cl₃ + HF + 3 H₂O", "free_energy_at_25_C_kJ_per_mol": {"ωB97M-V": 30.9, "PBE0-D3(BJ)": 31.2, "r²SCAN-D4": 27.1, "LC-ωPBE-D3(BJ)": 33.6, "CCSD(T)": 36.5, "ωB97M-V in C-PCM": 35.1}, "energy_without_thermal_terms_by_ωB97M-V_kJ_per_mol": -37.8, "centre": "Si2", "centre's_charge": 1.43, "centre's_neighbours": [{"atoms": "Si2–Cl5", "group": "Cl, which leaves", "length_ang": 2.101, "bond_order": 0.81, "charge": -0.37, "hydrogen_bonds_accepted": 0}, {"atoms": "Si2–O1", "group": "OH", "length_ang": 1.66, "bond_order": 0.71, "charge": -0.86, "hydrogen_bonds_accepted": 1, "angle_from_the_leaving_atom": 121}, {"atoms": "Si2–Cl3", "group": "Cl", "length_ang": 2.103, "bond_order": 0.81, "charge": -0.38, "hydrogen_bonds_accepted": 0, "angle_from_the_leaving_atom": 118}, {"atoms": "Si2–Cl4", "group": "Cl", "length_ang": 2.248, "bond_order": 0.64, "charge": -0.5, "hydrogen_bonds_accepted": 0, "angle_from_the_leaving_atom": 92}, {"atoms": "Si2–O9", "group": "OH₂", "length_ang": 1.83, "bond_order": 0.45, "charge": -0.72, "hydrogen_bonds_accepted": 0, "angle_from_the_leaving_atom": 88}]}, {"point": "saddle 2", "what": "Between the two ends of its descents, H14 moves from F7 to O8 and H18 moves from O9 to O6.", "unstable_mode_per_cm": "447i", "that_mode_mostly_changes": ["O9–H18", "O6–H18"], "free_energy_at_25_C_kJ_per_mol": {"ωB97M-V": 36.3, "PBE0-D3(BJ)": 31.2, "r²SCAN-D4": 23.6, "LC-ωPBE-D3(BJ)": 35.9, "CCSD(T)": 47.2, "ωB97M-V in C-PCM": 43.6}, "energy_without_thermal_terms_by_ωB97M-V_kJ_per_mol": -24.0, "centre": "Si2", "centre's_charge": 1.44, "centre's_neighbours": [{"atoms": "Si2–Cl5", "group": "Cl, which leaves", "length_ang": 2.11, "bond_order": 0.8, "charge": -0.38, "hydrogen_bonds_accepted": 0}, {"atoms": "Si2–O1", "group": "OH", "length_ang": 1.669, "bond_order": 0.69, "charge": -0.85, "hydrogen_bonds_accepted": 1, "angle_from_the_leaving_atom": 121}, {"atoms": "Si2–Cl3", "group": "Cl", "length_ang": 2.115, "bond_order": 0.79, "charge": -0.39, "hydrogen_bonds_accepted": 0, "angle_from_the_leaving_atom": 119}, {"atoms": "Si2–Cl4", "group": "Cl", "length_ang": 2.307, "bond_order": 0.58, "charge": -0.54, "hydrogen_bonds_accepted": 0, "angle_from_the_leaving_atom": 90}, {"atoms": "Si2–O9", "group": "OH", "length_ang": 1.754, "bond_order": 0.54, "charge": -0.8, "hydrogen_bonds_accepted": 1, "angle_from_the_leaving_atom": 90}], "other_changing_bonds": [{"atoms": "O6–H18", "length_ang": 1.164, "bond_order": 0.46}, {"atoms": "F7–H14", "length_ang": 1.192, "bond_order": 0.36}, {"atoms": "O8–H14", "length_ang": 1.161, "bond_order": 0.47}, {"atoms": "O9–H18", "length_ang": 1.256, "bond_order": 0.37}]}, {"point": "intermediate 2", "what": "an adduct", "molecules": "SiH₂O₂Cl₃⁻ + H₃O⁺ + HF + 2 H₂O", "free_energy_at_25_C_kJ_per_mol": {"ωB97M-V": 15.8, "PBE0-D3(BJ)": 15.6, "r²SCAN-D4": 10.7, "LC-ωPBE-D3(BJ)": 19.0, "CCSD(T)": 25.0, "ωB97M-V in C-PCM": 20.7}, "energy_without_thermal_terms_by_ωB97M-V_kJ_per_mol": -47.2, "centre": "Si2", "centre's_charge": 1.49, "centre's_neighbours": [{"atoms": "Si2–Cl5", "group": "Cl, which leaves", "length_ang": 2.188, "bond_order": 0.67, "charge": -0.48, "hydrogen_bonds_accepted": 0}, {"atoms": "Si2–O1", "group": "OH", "length_ang": 1.661, "bond_order": 0.71, "charge": -0.86, "hydrogen_bonds_accepted": 1, "angle_from_the_leaving_atom": 91}, {"atoms": "Si2–Cl3", "group": "Cl", "length_ang": 2.095, "bond_order": 0.82, "charge": -0.37, "hydrogen_bonds_accepted": 0, "angle_from_the_leaving_atom": 94}, {"atoms": "Si2–Cl4", "group": "Cl", "length_ang": 2.398, "bond_order": 0.49, "charge": -0.6, "hydrogen_bonds_accepted": 0, "angle_from_the_leaving_atom": 176}, {"atoms": "Si2–O10", "group": "OH", "length_ang": 1.669, "bond_order": 0.69, "charge": -0.85, "hydrogen_bonds_accepted": 1, "angle_from_the_leaving_atom": 91}]}, {"point": "saddle 3", "what": "Between the two ends of its descents, Si2–Cl5 breaks and H19 moves from O6 to O9.", "unstable_mode_per_cm": "91i", "that_mode_mostly_changes": ["Si2–Cl5"], "free_energy_at_25_C_kJ_per_mol": {"ωB97M-V": 27.5, "PBE0-D3(BJ)": 27.5, "r²SCAN-D4": 24.0, "LC-ωPBE-D3(BJ)": 31.7, "CCSD(T)": 36.0, "ωB97M-V in C-PCM": 31.8}, "energy_without_thermal_terms_by_ωB97M-V_kJ_per_mol": -37.4, "centre": "Si2", "centre's_charge": 1.51, "centre's_neighbours": [{"atoms": "Si2–Cl5", "group": "Cl, which leaves", "length_ang": 2.541, "bond_order": 0.39, "charge": -0.66, "hydrogen_bonds_accepted": 0}, {"atoms": "Si2–O1", "group": "OH", "length_ang": 1.653, "bond_order": 0.72, "charge": -0.86, "hydrogen_bonds_accepted": 1, "angle_from_the_leaving_atom": 84}, {"atoms": "Si2–Cl3", "group": "Cl", "length_ang": 2.149, "bond_order": 0.71, "charge": -0.45, "hydrogen_bonds_accepted": 0, "angle_from_the_leaving_atom": 174}, {"atoms": "Si2–Cl4", "group": "Cl", "length_ang": 2.081, "bond_order": 0.84, "charge": -0.35, "hydrogen_bonds_accepted": 0, "angle_from_the_leaving_atom": 88}, {"atoms": "Si2–O10", "group": "OH", "length_ang": 1.66, "bond_order": 0.7, "charge": -0.85, "hydrogen_bonds_accepted": 1, "angle_from_the_leaving_atom": 83}], "other_changing_bonds": [{"atoms": "O6–H19", "length_ang": 1.115, "bond_order": 0.52}, {"atoms": "O9–H19", "length_ang": 1.328, "bond_order": 0.32}]}, {"point": "the products' complex", "molecules": "SiH₂O₂Cl₂ + Cl⁻ + HF + H₃O⁺ + 2 H₂O", "free_energy_at_25_C_kJ_per_mol": {"ωB97M-V": -15.0, "PBE0-D3(BJ)": -21.9, "r²SCAN-D4": -28.4, "LC-ωPBE-D3(BJ)": -13.2, "CCSD(T)": -10.2, "ωB97M-V in C-PCM": -13.0}, "energy_without_thermal_terms_by_ωB97M-V_kJ_per_mol": -76.0, "centre": "Si2", "centre's_charge": 1.61, "centre's_neighbours": [{"atoms": "Si2–Cl5", "group": "Cl, which leaves", "length_ang": 4.024, "bond_order": 0, "charge": -0.73, "hydrogen_bonds_accepted": 2}, {"atoms": "Si2–O1", "group": "OH", "length_ang": 1.627, "bond_order": 0.74, "charge": -0.87, "hydrogen_bonds_accepted": 1}, {"atoms": "Si2–Cl3", "group": "Cl", "length_ang": 2.055, "bond_order": 0.87, "charge": -0.34, "hydrogen_bonds_accepted": 0}, {"atoms": "Si2–Cl4", "group": "Cl", "length_ang": 2.05, "bond_order": 0.88, "charge": -0.34, "hydrogen_bonds_accepted": 0}, {"atoms": "Si2–O8", "group": "OH", "length_ang": 1.611, "bond_order": 0.78, "charge": -0.89, "hydrogen_bonds_accepted": 1}]}], "barrier": {"at_25_C_kJ_per_mol": {"ωB97M-V": 47.6, "PBE0-D3(BJ)": 50.9, "r²SCAN-D4": 43.7, "LC-ωPBE-D3(BJ)": 51.9, "CCSD(T)": 57.4, "ωB97M-V in C-PCM": 54.6}, "range_over_the_methods_kJ_per_mol": 13.7, "that_range_as_percent_of_ωB97M-V's_barrier": 29, "by_ωB97M-V_it_runs": "from the separate reactants to saddle 1", "its_parts_by_ωB97M-V_kJ_per_mol": {"energy_in_a_vacuum": -12.4, "the_continuum": -4.8, "zero_point_energy": 8.0, "thermal_enthalpy": -1.8, "minus_T_times_entropy": 58.7}, "the_same_rise_by_the_structures'_B3LYP-D4_kJ_per_mol": 55.2}, "rates": [{"celsius": 25, "barrier_by_ωB97M-V_kJ_per_mol": 47.6, "log10_of_the_rate_per_second_with_1_mol_per_L_of_etchant": {"ωB97M-V": 4.4, "PBE0-D3(BJ)": 3.9, "r²SCAN-D4": 5.1, "LC-ωPBE-D3(BJ)": 3.7, "CCSD(T)": 2.7, "ωB97M-V in C-PCM": 3.2}, "log10_of_the_dilute_rate_constant_from_the_separate_reactants_by_ωB97M-V_L_per_mol_s": 4.4}, {"celsius": 80, "barrier_by_ωB97M-V_kJ_per_mol": 58.9, "log10_of_the_rate_per_second_with_1_mol_per_L_of_etchant": {"ωB97M-V": 4.2, "PBE0-D3(BJ)": 3.7, "r²SCAN-D4": 4.7, "LC-ωPBE-D3(BJ)": 3.5, "CCSD(T)": 2.7, "ωB97M-V in C-PCM": 3.1}}], "another_path": {"mechanism": "associative: the centre takes a new group, and the bond breaks afterwards", "points": ["the reactants' complex", {"point": "saddle 4", "what": "Between the two ends of its descents, Si2–O10 forms, H14 moves from F7 to O6 and H20 moves from O10 to F7.", "unstable_mode_per_cm": "170i", "that_mode_mostly_changes": ["Si2–O10"], "free_energy_at_25_C_kJ_per_mol": {"ωB97M-V": 50.7, "PBE0-D3(BJ)": 53.7, "r²SCAN-D4": 50.2, "LC-ωPBE-D3(BJ)": 52.6, "CCSD(T)": 59.2, "ωB97M-V in C-PCM": 54.0}, "energy_without_thermal_terms_by_ωB97M-V_kJ_per_mol": -6.2, "centre": "Si2", "centre's_charge": 1.39, "centre's_neighbours": [{"atoms": "Si2–Cl5", "group": "Cl, which leaves", "length_ang": 2.067, "bond_order": 0.86, "charge": -0.33, "hydrogen_bonds_accepted": 0}, {"atoms": "Si2–O1", "group": "OH", "length_ang": 1.636, "bond_order": 0.75, "charge": -0.86, "hydrogen_bonds_accepted": 1, "angle_from_the_leaving_atom": 120}, {"atoms": "Si2–Cl3", "group": "Cl", "length_ang": 2.117, "bond_order": 0.77, "charge": -0.4, "hydrogen_bonds_accepted": 0, "angle_from_the_leaving_atom": 100}, {"atoms": "Si2–Cl4", "group": "Cl", "length_ang": 2.068, "bond_order": 0.85, "charge": -0.33, "hydrogen_bonds_accepted": 0, "angle_from_the_leaving_atom": 114}, {"atoms": "Si2–O10", "group": "OH₂", "length_ang": 2.305, "bond_order": 0.21, "charge": -0.75, "hydrogen_bonds_accepted": 0, "angle_from_the_leaving_atom": 82}], "other_changing_bonds": [{"atoms": "O6–H14", "length_ang": 1.231, "bond_order": 0.4}, {"atoms": "F7–H14", "length_ang": 1.12, "bond_order": 0.43}]}, "intermediate 2", "saddle 3", "the products' complex"], "barrier_at_25_C_kJ_per_mol": {"ωB97M-V": 50.7, "PBE0-D3(BJ)": 53.7, "r²SCAN-D4": 50.2, "LC-ωPBE-D3(BJ)": 52.6, "CCSD(T)": 59.2, "ωB97M-V in C-PCM": 54.0}}, "other_minima": [{"point": "intermediate 3", "what": "an adduct", "molecules": "SiHOCl₃F⁻ + H₃O⁺ + 3 H₂O", "free_energy_at_25_C_kJ_per_mol": {"ωB97M-V": -7.8, "PBE0-D3(BJ)": -4.8, "r²SCAN-D4": -11.4, "LC-ωPBE-D3(BJ)": 0.0, "CCSD(T)": -0.4, "ωB97M-V in C-PCM": -0.9}, "energy_without_thermal_terms_by_ωB97M-V_kJ_per_mol": -74.7, "centre": "Si2", "centre's_charge": 1.52, "centre's_neighbours": [{"atoms": "Si2–Cl5", "group": "Cl, which leaves", "length_ang": 2.355, "bond_order": 0.53, "charge": -0.54, "hydrogen_bonds_accepted": 1}, {"atoms": "Si2–O1", "group": "OH", "length_ang": 1.652, "bond_order": 0.73, "charge": -0.86, "hydrogen_bonds_accepted": 1, "angle_from_the_leaving_atom": 88}, {"atoms": "Si2–Cl3", "group": "Cl", "length_ang": 2.086, "bond_order": 0.83, "charge": -0.36, "hydrogen_bonds_accepted": 0, "angle_from_the_leaving_atom": 90}, {"atoms": "Si2–Cl4", "group": "Cl", "length_ang": 2.188, "bond_order": 0.68, "charge": -0.47, "hydrogen_bonds_accepted": 0, "angle_from_the_leaving_atom": 174}, {"atoms": "Si2–F7", "group": "F", "length_ang": 1.63, "bond_order": 0.58, "charge": -0.57, "hydrogen_bonds_accepted": 1, "angle_from_the_leaving_atom": 85}]}], "ways_into_side_wells": [{"from": "the reactants' complex", "to": "intermediate 3", "point": "saddle 5", "what": "Between the two ends of its descents, Si2–F7 forms, H16 moves from O8 to O9 and H20 moves from F7 to O8.", "unstable_mode_per_cm": "213i", "that_mode_mostly_changes": ["Si2–F7", "F7–H20"], "free_energy_at_25_C_kJ_per_mol": {"ωB97M-V": 47.5, "PBE0-D3(BJ)": 50.9, "r²SCAN-D4": 41.2, "LC-ωPBE-D3(BJ)": 53.4, "CCSD(T)": 58.3, "ωB97M-V in C-PCM": 55.6}, "energy_without_thermal_terms_by_ωB97M-V_kJ_per_mol": -14.1, "centre": "Si2", "centre's_charge": 1.41, "centre's_neighbours": [{"atoms": "Si2–Cl5", "group": "Cl, which leaves", "length_ang": 2.07, "bond_order": 0.85, "charge": -0.35, "hydrogen_bonds_accepted": 0}, {"atoms": "Si2–O1", "group": "OH", "length_ang": 1.608, "bond_order": 0.82, "charge": -0.91, "hydrogen_bonds_accepted": 0, "angle_from_the_leaving_atom": 119}, {"atoms": "Si2–Cl3", "group": "Cl", "length_ang": 2.122, "bond_order": 0.76, "charge": -0.41, "hydrogen_bonds_accepted": 0, "angle_from_the_leaving_atom": 100}, {"atoms": "Si2–Cl4", "group": "Cl", "length_ang": 2.072, "bond_order": 0.84, "charge": -0.35, "hydrogen_bonds_accepted": 0, "angle_from_the_leaving_atom": 114}, {"atoms": "Si2–F7", "group": "F", "length_ang": 2.324, "bond_order": 0.16, "charge": -0.61, "hydrogen_bonds_accepted": 2, "angle_from_the_leaving_atom": 80}], "other_changing_bonds": [{"atoms": "F7–H20", "length_ang": 1.289, "bond_order": 0.28}, {"atoms": "O8–H16", "length_ang": 1.04, "bond_order": 0.62}, {"atoms": "O8–H20", "length_ang": 1.093, "bond_order": 0.54}, {"atoms": "O9–H16", "length_ang": 1.497, "bond_order": 0.21}]}], "net_reaction": {"about": "That bond's reaction with the neutral reagent, between separate molecules in the continuum with no explicit water, each at 1 mol/L but for water, which is pure. Against eight measured equilibria, ωB97M-V's net reactions are 28 kJ/mol (109%) too favourable for the four in which HF replaces a borate's OH, and 6 (47%) off on average for the rest.", "smiles": "O + O[Si](Cl)(Cl)Cl >> Cl + O[Si](O)(Cl)Cl", "free_energy_at_25_C_kJ_per_mol": {"ωB97M-V": -23.2, "PBE0-D3(BJ)": -18.4, "r²SCAN-D4": -24.6, "LC-ωPBE-D3(BJ)": -21.6, "CCSD(T)": -22.0, "ωB97M-V in C-PCM": -29.3}, "energy_without_thermal_terms_by_ωB97M-V_kJ_per_mol": -10.7}, "starts_in_the_search": 9364, "doubts": ["Some of these results are doubtful; see the notes after them."], "series": ["Si–Cl, with OH or Cl on the centre, in which what changes is the number of Cl groups on the centre", "SiCl₂(OH)–Cl with each etchant"], "structures_ang": {"the separate cluster": ["O 0.202 0.997 -0.883", "Si 0.105 -0.206 0.188", "Cl -0.834 -1.850 -0.591", "Cl -0.903 0.353 1.880", "Cl 2.024 -0.693 0.677", "H -0.593 1.399 -1.270"], "the reactants' complex": ["O 0.097 0.764 -1.670", "Si 1.679 0.577 -1.541", "Cl 2.413 2.002 -0.267", "Cl 2.170 -1.280 -0.816", "Cl 2.627 0.805 -3.349", "O -1.182 -0.306 1.866", "F -1.674 -2.110 0.420", "O 1.360 -0.404 2.787", "O -1.475 1.898 0.365", "O -1.520 -1.143 -2.053", "H -0.544 -0.027 -1.870", "H -1.284 0.546 1.355", "H -0.237 -0.339 2.174", "H -1.435 -1.286 1.086", "H 1.909 -1.066 2.339", "H 1.837 0.432 2.660", "H -1.063 2.695 0.732", "H -0.911 1.645 -0.397", "H -1.171 -1.821 -2.653", "H -1.596 -1.580 -1.169"], "saddle 1": ["O -0.415 -0.169 -1.445", "Si 0.361 -1.590 -1.406", "Cl 1.803 -2.024 -2.835", "Cl -1.228 -2.756 -2.228", "Cl 0.541 -2.613 0.393", "O 2.079 -0.424 -0.511", "F 1.297 1.080 1.585", "O -0.752 0.360 2.492", "O -2.430 0.168 0.481", "O 0.501 2.209 -0.798", "H -3.022 -0.599 0.525", "H 1.841 0.081 0.304", "H 0.783 2.051 0.127", "H 2.458 0.235 -1.116", "H -0.651 -0.512 2.908", "H -1.422 0.245 1.743", "H -1.843 -0.002 -0.288", "H 0.339 0.724 2.019", "H 0.008 0.716 -1.215", "H -0.249 2.821 -0.736"], "intermediate 1": ["O -1.785 0.342 0.280", "Si -1.425 -0.802 1.428", "Cl -1.396 -2.847 0.940", "Cl -3.577 -0.911 2.065", "Cl -0.815 -0.234 3.357", "O 1.545 1.512 1.166", "F 1.228 2.580 -1.305", "O -0.304 0.868 -1.967", "O 0.329 -0.711 0.911", "O 1.018 -1.519 -1.512", "H -2.721 0.594 0.223", "H 1.527 1.970 0.295", "H 2.483 1.391 1.381", "H 0.557 1.841 -1.618", "H 0.208 0.028 -2.008", "H -0.899 0.733 -1.189", "H 0.577 -1.077 0.008", "H 0.825 0.190 1.025", "H 1.979 -1.595 -1.633", "H 0.647 -2.352 -1.846"], "saddle 2": ["O -1.806 0.301 0.203", "Si -1.367 -0.766 1.410", "Cl -1.366 -2.848 1.037", "Cl -3.588 -0.886 2.023", "Cl -0.879 -0.085 3.346", "O 1.557 1.426 1.143", "F 1.236 2.482 -1.117", "O -0.282 0.866 -1.905", "O 0.323 -0.646 0.954", "O 1.017 -1.466 -1.572", "H -2.757 0.486 0.137", "H 1.491 1.898 0.242", "H 2.496 1.235 1.305", "H 0.466 1.679 -1.547", "H 0.229 0.014 -1.958", "H -0.915 0.713 -1.146", "H 0.569 -1.036 0.078", "H 0.968 0.425 1.067", "H 1.970 -1.516 -1.753", "H 0.638 -2.278 -1.947"], "intermediate 2": ["O 1.235 1.522 1.526", "Si 1.913 0.824 0.180", "Cl 3.967 0.411 0.190", "Cl 2.386 3.045 -0.589", "Cl 1.336 -1.172 0.865", "O -1.278 -0.478 -1.484", "F -2.564 0.215 0.613", "O -1.225 0.895 2.449", "O -1.093 -3.018 -1.552", "O 1.079 0.611 -1.250", "H -0.298 1.090 2.145", "H -1.793 -0.220 -0.656", "H -1.263 -3.378 -2.439", "H -0.350 -0.079 -1.403", "H -1.954 0.506 1.441", "H -0.197 -3.318 -1.325", "H 1.316 2.491 1.545", "H 1.125 1.380 -1.844", "H -1.193 -1.507 -1.518", "H -1.149 0.180 3.103"], "saddle 3": ["O 0.247 1.459 1.368", "Si -1.360 1.150 1.135", "Cl -1.162 -0.949 1.551", "Cl -2.667 1.605 2.688", "Cl -1.455 3.593 0.444", "O -1.348 -0.951 -2.086", "F 2.927 -1.850 1.976", "O 2.123 -0.197 0.299", "O 0.974 -1.606 -1.710", "O -2.028 0.897 -0.363", "H 1.468 0.429 0.702", "H -1.933 -1.722 -1.979", "H 1.028 -2.538 -1.440", "H -1.629 -0.263 -1.403", "H 2.614 -1.185 1.322", "H 1.388 -1.083 -0.970", "H 0.480 2.393 1.219", "H -2.224 1.727 -0.836", "H -0.296 -1.263 -1.890", "H 2.853 0.355 -0.029"], "the products' complex": ["O 1.899 0.816 -1.205", "Si 0.535 1.011 -2.072", "Cl 0.855 0.392 -4.005", "Cl -0.028 2.982 -2.120", "Cl -0.417 -2.725 -0.923", "O -2.450 1.034 0.498", "F -1.911 -0.248 2.430", "O -0.663 0.195 -1.370", "O 2.018 0.039 1.467", "O 0.168 -1.630 1.788", "H 2.755 1.148 -1.521", "H -2.175 0.318 1.576", "H -1.835 0.759 -0.228", "H -3.347 0.843 0.178", "H 0.954 -0.946 1.658", "H -0.598 -0.809 -1.256", "H 2.893 -0.344 1.635", "H 2.025 0.319 0.523", "H -0.646 -1.111 2.066", "H -0.032 -2.042 0.881"], "saddle 4": ["O -0.416 1.219 -1.800", "Si 1.045 0.502 -1.964", "Cl 2.190 2.275 -1.793", "Cl 1.854 -0.555 -0.382", "Cl 1.670 -0.139 -3.827", "O -1.255 -0.283 1.837", "F -1.586 -1.822 0.091", "O 0.979 -0.863 3.225", "O -1.080 2.170 0.786", "O -0.353 -1.320 -2.153", "H -1.196 0.668 -1.981", "H -1.163 0.644 1.472", "H -0.411 -0.487 2.326", "H -1.414 -1.084 0.916", "H 1.373 -1.700 2.933", "H 1.680 -0.205 3.094", "H -0.346 2.692 1.147", "H -0.829 1.988 -0.143", "H 0.062 -2.132 -2.485", "H -0.802 -1.567 -1.299"], "intermediate 3": ["O 1.443 0.902 -1.180", "Si 2.110 0.404 0.247", "Cl 4.157 0.615 0.591", "Cl 1.559 2.294 1.202", "Cl 2.479 -1.698 -0.749", "O -0.678 -2.290 -1.123", "F 1.299 -0.428 1.390", "O -1.382 -0.140 2.312", "O -1.180 1.754 -1.368", "O -2.054 -0.332 -0.171", "H 1.518 0.263 -1.909", "H -0.888 -3.127 -0.679", "H 0.286 -2.163 -0.989", "H -1.821 -0.236 0.820", "H -0.409 -0.127 2.267", "H -1.361 2.573 -0.880", "H -0.207 1.617 -1.304", "H -1.736 0.526 -0.646", "H -1.503 -1.114 -0.540", "H -1.630 0.709 2.712"], "saddle 5": ["O 1.784 -0.533 0.621", "Si 1.195 -0.896 2.073", "Cl 2.981 -1.606 2.972", "Cl 0.027 -2.591 2.306", "Cl 0.725 0.634 3.385", "O -0.962 2.377 0.290", "F -0.781 -0.142 1.110", "O -1.748 -1.439 -0.638", "O -0.549 -0.602 -2.708", "O 0.896 1.161 -1.250", "H 1.621 1.703 -1.597", "H -0.621 3.000 0.949", "H 1.344 0.076 -0.034", "H 0.274 1.780 -0.785", "H -2.696 -1.232 -0.709", "H -1.289 -1.135 -1.520", "H 0.051 0.072 -2.293", "H 0.036 -1.276 -3.088", "H -0.965 1.498 0.739", "H -1.321 -0.849 0.178"]}, "notes_on_the_results": {"doubts": ["A side branch leads to intermediate 3, with another of the molecules bound to the centre. By our calculation of a like case, in which that molecule is the etchant, breaking the named bond from there, or one like it, is easier than returning to the path. That rival reaction may well be the main one, and the barrier leaves its branch out."]}, "run_times": ["search by a learned potential (OrbMol-v2) plus a model of solvation, 3 runs (14 to 20 atoms): 142 to 1,219 s each on 16 vCPUs (AMD EPYC, Intel Xeon).", "convergence of saddles, with the descents to their ends, by B3LYP-D4 in C-PCM water, in PySCF, 6 runs (20 atoms): 305 to 597 s each on 8 vCPUs (AMD EPYC, Intel Xeon).", "relaxation of the lowest candidates by B3LYP-D4 in C-PCM water, in PySCF, 6 runs (20 atoms): 235 to 461 s each on 8 vCPUs (AMD EPYC).", "vibrations by B3LYP-D4 in C-PCM water, in PySCF, 12 runs (20 atoms): 367 to 590 s each on 16 vCPUs (AMD EPYC, Intel Xeon).", "def2-TZVPD single points in PySCF, in four functionals in SMD water, and in ωB97M-V also in C-PCM and a vacuum, 17 runs (2 to 20 atoms): 9 to 704 s each on 4 vCPUs (AMD EPYC, Intel Xeon).", "search by a learned potential (OrbMol-v2) plus a model of solvation, 4 runs (2 to 7 atoms): 9 to 97 s each on 4 vCPUs (AMD EPYC).", "relaxation of the lowest candidates by B3LYP-D4 in C-PCM water, in PySCF, 6 runs (2 to 14 atoms): 16 to 144 s each on 4 vCPUs (AMD EPYC).", "vibrations by B3LYP-D4 in C-PCM water, in PySCF, 6 runs (2 to 14 atoms): 7 to 233 s each on 4 vCPUs (AMD EPYC, Intel Xeon)."]}